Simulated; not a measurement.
{"formula": "MnCo2", "space_group": "P-3m1", "property": "orbital make-up of the electronic states", "method": {"name": "r²SCAN, with Löwdin's projections of the states", "program": "our DFT code", "known_error": "In our tests on 61 crystals, our DFT code and VASP agreed within 0.05 eV on a centre and 1 point on a share nine times in ten, but another choice of orbitals often changes a share by 10 to 60% of itself, and typically moves a centre by 0.1 eV, or by 0.3 for an early metal's d and 0.7 for a metal's p."}, "notes": ["Our DFT code projects the states on free atoms' orbitals, made orthogonal by Löwdin's method, and our own script averages over energy, so counts and shares are approximate.", "A shell's centre is the mean energy of the middle 80% of its filled states, over all its element's atoms, and its marks are the means around their 10% and 90% points. Its count includes its share of the bonds, so a formally empty shell has one too.", "Energies are from the Fermi level, and states are counted down to −12 eV. A shell may have gaps between its marks, so its centre is a mean and needn't be a level. Weight in a distant band can pull a mark far out, and the centre too.", "Densities of states are of both spins, and are converged to about 5%, except beside narrow peaks and in dips. Those at the Fermi level are averaged over about 0.1 eV, so beside a steep edge they take in its tail.", "The rest of the states lies in shells that aren't named, such as most elements' outer s, or in no orbital, as between the atoms. Most metals' empty p shells aren't projected on, so their neighbours' counts and shares take in part of that weight.", "The remaining notes are on the crystal's structure and ground state.", "r²SCAN puts the magnetic metals Cr, Fe and Co too low in energy beside many of their compounds, so one that has been made can seem unstable, most of all where that element is among its competing phases.", "r²SCAN can give a metal moments that are too large, or that the real one lacks, and can choose the wrong order.", "r²SCAN's large moments on Mn made several metals' volumes over 5% too large in our tests."], "caution": "The crystal's structure or ground state is in some doubt; see the notes after the results.", "values": {"filled_shells": {"Mn 3d": {"electrons_per_atom": 5.8, "centre_eV": -2.27, "lower_mark_eV": -4.6, "upper_mark_eV": -0.8}, "Co 3d": {"electrons_per_atom": 7.7, "centre_eV": -2.89, "lower_mark_eV": -4.8, "upper_mark_eV": -1.2}}, "states_at_the_fermi_level_per_eV_per_atom": 0.59, "mean_states_per_eV_per_atom_in_ranges_from_the_fermi_level": {"−1.5 to 0 eV": 1.05, "−0.3 to 0 eV": 0.59, "0 to 0.3 eV": 0.77, "0 to 1.5 eV": 0.9}, "shares_at_the_fermi_level_percent": {"Co 3d": 64, "Mn 3d": 20, "the rest": 16}, "states_at_the_fermi_level_per_eV_per_atom_of_its_element": {"Mn 3d": 0.35, "Co 3d": 0.57}}, "structure": {"cell": {"a": 4.022, "c": 2.535}, "sites": [["Mn", "1a", 0, 0, 0], ["Co", "2d", "1/3", "2/3", 0.3563]], "relaxed_in": "r²SCAN", "starting_structure": "a calculated one from the Alexandria database"}, "ground_state": {"method": "r²SCAN", "program": "our DFT code", "energy_above_hull_meV_per_atom": 108, "magnetic_order": "ferromagnetic"}, "notes_on_the_results": {"notes": ["Within 1.5 eV of the Fermi level the density of states, per eV and atom and averaged over about 0.1 eV, is highest (1.89) at −1.35 eV. Within 1.5 eV of the Fermi level it is lowest (0.54) at −0.10 eV.", "The remaining notes are on the crystal's structure and ground state.", "The crystal lies 108 meV per atom above another structure of this formula, one from our own calculations in space group Cmmm."]}, "run_times": {"this_property": ["Our DFT code, r²SCAN single point with density of states (3 atoms, 1,400 k-points, 9,386-point k-mesh for the density of states, spin-polarised): 39 s on 4 vCPUs (AMD EPYC)."]}}